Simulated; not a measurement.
{"film": "amorphous In–Ga oxide (In:Ga = 1:2)", "defect": "one added H", "series": "Added H atoms in amorphous In–Ga oxide (In:Ga = 1:2), from site to site", "method": "Plane-wave PAW DFT in our DFT code, at the one k-point (¼, ¼, ¼) and at the film's own fixed lattice. r²SCAN found the structures, with the middle of a smooth cutoff at 330 eV in the searches and then at 540 eV. HSE06, DD-PBE0 and HISS are single points at those structures, at 510 eV. DD-PBE0 has 1/ε∞ = 0.284 of exact exchange, by the film's calculated ε∞, and HISS is a double range-separated hybrid. An even number of electrons was relaxed without spin, and then tested for a lower magnetic state in r²SCAN, but in the hybrids only at saddles with a narrow gap. \"HSE06, relaxed\" is no single point, but has each structure converged again in HSE06. At each charge DFT relaxed starting structures about the site, and for a full shell that stayed there a learned potential proposed more. The lowest form at the site was taken, which needn't be the lowest in the cell. Where hops were searched, it then settled, step by step, into any lower minimum that it reaches with its electrons kept, either over less than 0.2 eV or, if that minimum is no hop away, by a way no higher than its lowest hop. Values are for the settled form unless they say otherwise. H was searched throughout one sphere, of radius 3.5 Å about an O, so its forms lie at different places. At +1 it's a hydroxyl. At −1 it was searched as H⁻ on metal, and separately as a hydroxyl beside two electrons that metals trap within 4.2 Å of the H, and a level takes the lower of those in each method unless it says otherwise. That second search mostly began by drawing two metals together as the O between them made way. It had no learned potential, hops or settling, so how fast its form arises is unknown, and charge 0 wasn't started from it. A formation energy has the Fermi level at the conduction edge, counts O from ½O₂ and H from ½H₂ at rest, and has Kumagai and Oba's correction for a charge's images. A level (q/q′) is the Fermi level at which those charges tie. Levels are counted from the same method's conduction edge in the perfect cell, with its atoms at rest, so a negative one is in the gap and a positive one in the band. That edge is at Γ, from a 2×2×2 mesh. Electrons that spread over more than a quarter of the atoms are the band's, and give no value. Atoms' shares and charges, lengths and harmonic wavenumbers are r²SCAN's. A free energy adds the ideal gas and three modes for each atom that comes or goes, and no other change in the film's vibrations or edges. To see whether the glass itself had relaxed, each full shell's form was undone, with any missing O put back in the best of up to 25 holes. A form one hop away wasn't, and may include such a gain. It's the end of one of the lowest few hops, and others may end lower. In, Ga and Zn count as bonded to O within 2.65, 2.35 and 2.5 Å, and to H within 2.45, 2.2 and 2.25. A bond to O is broken or made if it passes that by 0.15 Å on both sides. Coordinates are in Å from the O, the vacant site, the H or the middle of two H.", "film's_making": "The film is modelled by 8 cubic, periodic and stoichiometric cells of 180 atoms, with no surface and no hydrogen of their own. A learned potential cooled each from a melt, at 10 K/ps from 1,900 to 700 K, at no pressure. r²SCAN relaxed the cells to zero pressure, though a cube keeps a shear stress of about 1 GPa, and aged them: it put a vacancy (neutral, and +2) or a proton at each O, or a hydride beside each metal atom, relaxed, undid that and relaxed again, and kept any form that was over 0.04 eV lower with no O–O or metal–metal bond. A wider search can still find lower ones. A sputtered or ALD film isn't made so, and its structure may differ.", "known_errors": "At 34 sites r²SCAN's search was repeated with twice the effort and another seed. Of their 60 forms, 49 kept their energy within 0.05 eV. Seven came out lower, by up to 0.4 eV (about 30% of r²SCAN's gap), and four higher, by up to 0.75. Forms in five compositions were relaxed again in cells eight times as large, in r²SCAN at the lower cutoff and with no new search. Some bare vacancies then gave their electrons to the band, and fell by 0.4 to 1.5 eV (30% of r²SCAN's gap or more), so the small cell can hold forms that a film wouldn't. They were all three neutral ones whose filled level lay within 0.3 eV of the conduction edge, three of 13 from there to 0.7, and seven of nine at +1 within 0.6, but none of 13 deeper forms. With electrons kept at the defect, 39 levels moved by 0.05 eV (root mean square; 4% of that gap), and 81 formation energies by 0.06, but 20 others, in which more than five atoms move over 0.5 Å, by 0.18 (15%). At the same structures, 16 r²SCAN levels differed in VASP by 0.04 eV, and 40 formation energies by 0.07 (root mean squares; 3 and 5% of the gap). From each method's conduction edge, 29 levels lay on average 0.57 eV higher in r²SCAN than in the RPA with G₀W₀'s edge, and 0.40 higher in HSE06 (19 and 14% of G₀W₀'s gap). DD-PBE0's and HISS's differed from the RPA's by 2 and 5% of it (root mean squares), though their gaps are 17% wider. Those tests were made before the hydroxyl was searched at −1. With about twice the starts its energy stayed within 0.05 eV at 17 of 24 sites, fell at six, by up to 0.3 eV (about 25% of r²SCAN's gap), and rose at one, by 0.4. A site then also starts from the whole cell's other minima, which lowered about one in eight, by a median of 0.3 eV and up to 1.2. Others may be missed by as much. In cells eight times as large, 20 forms with two electrons trapped beside one H were relaxed again too. Five of the nine whose filled level lay over r²SCAN's conduction edge or within 0.3 eV of it gave them to the band, but none of 11 deeper ones. With their electrons kept, their levels moved by 0.05 eV (root mean square; 3% of r²SCAN's gap). With the hydroxyl, 13 r²SCAN levels differed in VASP by 0.02 eV (2% of the gap), and 11 lay on average 0.57 eV over the RPA's, HSE06's 0.36 over, DD-PBE0's 0.04 under and HISS's 0.06 over (19, 12, 1 and 2% of G₀W₀'s gap). The correction for images puts its whole charge at the H, which by a model of two point charges lowers its level by about 0.02 eV.", "lab_check": "We found no measured thermodynamic level or formation energy of this defect in an amorphous film, so those and their trends with composition are unchecked. r²SCAN and HSE06 make H a shallow donor in crystalline ZnO, In₂O₃ and β-Ga₂O₃, as H or muonium is observed to be, while DD-PBE0 and HISS put its (+1/−1) level 0.3 eV under β-Ga₂O₃'s conduction edge. In dense amorphous InGaZnO₄ each method makes the lowest H⁺ stabler than the lowest H⁻ up to the conduction edge, in all eight cells, and in HSE06 no neutral atom was stable at any of 58 sites, as measured carriers and muons imply. A hydroxyl beside two trapped electrons, which was searched after that check, is stabler than the cell's lowest H⁺ at the edge in one of them in DD-PBE0 and HISS, and in none in r²SCAN or HSE06. With no bar set, H⁻'s filled level there (at the 50 or so sites where it stood out from the valence band) was on average 27% shallower in HSE06 than a measured state that grows with H but may be OH's, and 3 to 6% deeper in HISS and DD-PBE0. Five of hydrogen's harmonic wavenumbers in crystalline ZnO and In₂O₃ were 5.3% from measured ones in r²SCAN (root mean square, with the stretches' anharmonicity taken out), which just misses our bar of 5%. HSE06's gap of amorphous InGaZnO₄ is 21% under measured ones, and DD-PBE0's and HISS's are 8 to 9% over.", "cell": {"atoms": "In24 Ga48 O108", "side_Å": 12.97, "film's_density_g/cm³": 5.82}, "site": "cell 3, site 164, an O that was chosen at random, apart from its cell's others", "cell's_gap_eV": {"r²SCAN": 1.88, "HSE06": 2.96, "DD-PBE0": 3.99, "HISS": 3.95, "HSE06, relaxed": 3.03}, "calculated_static_permittivity_in_the_correction": 12.8, "charges": [{"charge": "+1", "starting_structures": "56, of which 11 went to another place or bonding", "hydrogen_is": "a hydroxyl", "hydrogen": [{"nearest_O_Å": 1.002, "next_O_Å": 1.65, "between_those_O_Å": 2.65, "nearest_O's_metals": "Ga at 1.98 Å (5 O), In at 2.16 Å (6 O), In at 2.51 Å (7 O)", "Bader_charge_e": 0.62}], "from_the_chosen_site_Å": 2.93, "film's_change": {"furthest_move": "Ga by 0.45 Å", "bonds_made": "1 Ga–O"}, "atoms_within_3.5_Å_xyz": "H 0.00 0.00 0.00; O -0.68 0.32 0.67; O 1.17 -0.37 -1.10; Ga 0.59 0.85 2.10; O 1.36 -0.92 1.79; Ga 1.74 -1.70 0.03; In -2.17 0.79 -0.82; O -1.45 -1.13 -1.66; O 1.98 2.08 0.41; Ga -1.23 -2.63 -0.69; O 0.37 -2.97 0.23; In 0.51 0.12 -3.00; O -1.13 1.42 -2.50; In -2.15 -1.02 2.20; In 2.96 0.83 -1.10; O -0.63 0.10 3.40", "H's_wavenumbers_cm⁻¹": [2982, 1286, 949], "formation_energy_eV": {"r²SCAN": -0.79, "HSE06": -0.57, "DD-PBE0": -0.13, "HISS": -0.14, "HSE06, relaxed": -0.54}, "of_which_the_images'_correction_in_r²SCAN_eV": 0.11, "to_add_for_a_free_energy_eV": {"for its H, against 0.05 bar of H₂": {"100 °C": 0.44}}}, {"charge": "0", "searched_without": "any start from the hydroxyl beside trapped electrons, which with one electron may be a form too, and the lowest", "starting_structures": "2, of which 2 gave electrons to the conduction band", "no_form": "r²SCAN found none here, and the hybrids weren't tried."}, {"charge": "−1", "searched_as": "H⁻ on metal", "starting_structures": "45, of which 6 went to another place or bonding and 13 gave electrons to the conduction band", "hydrogen_is": "H on metal", "hydrogen": [{"nearest_O_Å": 2.463, "its_metals": "In at 1.81 Å (5 O), Ga at 1.90 Å (4 O)", "Bader_charge_e": -0.48}], "from_the_chosen_site_Å": 4.22, "film's_change": {"furthest_move": "O by 0.61 Å", "move_over_0.5_Å": "1 O"}, "atoms_within_3.5_Å_xyz": "H 0.00 0.00 0.00; In -0.83 -1.32 0.93; Ga -0.99 1.23 -1.05; O -0.42 2.41 0.25; O 0.30 0.87 -2.32; O -0.20 0.28 2.59; Ga 1.58 0.04 2.08; O -2.40 0.07 -1.18; O -0.90 -2.36 -0.92; In 2.05 1.32 -1.20; O 2.59 0.65 0.71; O 1.23 -1.75 1.86; O -2.77 -0.67 1.41; O 2.46 -0.60 -1.99; Ga -1.94 -1.47 -2.16; In -0.80 2.27 2.34", "H's_wavenumbers_cm⁻¹": [1580, 909, 775], "highest_filled_Kohn–Sham_level_with_over_8%_on_H,_where_near_or_over_the_valence_edge_eV": {"r²SCAN": -1.58, "HSE06": -2.5, "DD-PBE0": -3.5, "HISS": -3.38, "HSE06, relaxed": -2.51}, "formation_energy_eV": {"r²SCAN": 0.86, "HSE06": 0.71, "DD-PBE0": 0.26, "HISS": 0.32, "HSE06, relaxed": 0.67}, "of_which_the_images'_correction_in_r²SCAN_eV": 0.11, "to_add_for_a_free_energy_eV": {"for its H, against 0.05 bar of H₂": {"100 °C": 0.32, "250 °C": 0.44}}}, {"charge": "−1", "searched_as": "a hydroxyl beside two trapped electrons", "starting_structures": "95, of which 34 gave electrons to the conduction band, 16 went to another place or bonding and 3 trapped their charge elsewhere in the film", "hydrogen_is": "a hydroxyl", "hydrogen": [{"nearest_O_Å": 0.994, "next_O_Å": 1.71, "between_those_O_Å": 2.69, "nearest_O's_metals": "Ga at 2.02 Å (6 O), In at 2.26 Å (5 O), In at 2.35 Å (7 O)", "Bader_charge_e": 0.62}], "trapped_electrons": {"of_the_highest_filled_level": "In with 5 O has 30% (and gains 0.85 e), In with 5 O has 9% (and gains 0.20 e)", "closest_of_those_metals": "In–In at 3.08 Å, against 3.61 in the perfect film"}, "from_the_chosen_site_Å": 3.04, "film's_change": {"furthest_move": "O by 2.09 Å", "move_over_0.5_Å": "1 O and 1 Ga", "bonds_broken": "2 In–O and 1 Ga–O", "bonds_made": "3 Ga–O"}, "atoms_within_3.5_Å_xyz": "H 0.00 0.00 0.00; O -0.64 0.39 0.65; O 1.27 -0.39 -1.07; Ga 0.72 0.98 2.01; O -1.20 -1.10 -1.79; O 1.43 -0.85 1.79; Ga 1.85 -1.69 0.07; In -2.09 1.06 -0.95; O 2.00 2.02 0.52; Ga -1.08 -2.61 -0.77; O 0.48 -2.94 0.22; In -2.01 -0.88 2.07; In 0.61 -0.19 -3.01; In 3.01 0.85 -1.08; O -2.22 -2.49 0.68; O -0.52 0.22 3.37", "H's_wavenumbers_cm⁻¹": [3146, 1185, 941], "trapped_electrons'_Kohn–Sham_level_eV": {"r²SCAN": -0.51, "HSE06": -1.07, "DD-PBE0": -1.97, "HISS": -1.57, "HSE06, relaxed": -0.98}, "formation_energy_eV": {"r²SCAN": 0.89, "HSE06": 0.71, "DD-PBE0": 0.34, "HISS": 0.69, "HSE06, relaxed": 0.68}, "of_which_the_images'_correction_in_r²SCAN_eV": 0.03, "to_add_for_a_free_energy_eV": {"for its H, against 0.05 bar of H₂": {"100 °C": 0.44}}, "relaxed_at_+1,_in_r²SCAN_at_the_lower_cutoff": {"over_the_form_given_at_+1_eV": 1.51, "film's_furthest_atom_from_its_first_place_Å": 1.56}}], "level_(+1/−1)_from_the_conduction_edge_eV": {"r²SCAN": 0.83, "HSE06": 0.64, "DD-PBE0": 0.2, "HISS": 0.23, "HSE06, relaxed": 0.6}, "that_level_with_each_form_at_−1_eV": {"searched as H⁻ on metal": {"r²SCAN": 0.83, "HSE06": 0.64, "DD-PBE0": 0.2, "HISS": 0.23, "HSE06, relaxed": 0.6}, "searched as a hydroxyl beside two trapped electrons": {"r²SCAN": 0.84, "HSE06": 0.64, "DD-PBE0": 0.23, "HISS": 0.41, "HSE06, relaxed": 0.61}}, "stable_charge_at_the_conduction_edge,_before_any_hop": {"r²SCAN": "+1", "HSE06": "+1", "DD-PBE0": "+1", "HISS": "+1", "HSE06, relaxed": "+1"}, "those_methods_agree_on_it": true, "notes": ["In the first form at −1, it settled outside the places or the bonding that were searched, and the values are for where it went.", "In the second form at −1, the film doesn't go back once the defect is undone, but in r²SCAN stays 1.43 eV over where it began."], "note_on_the_runs": "A run of rough relaxations has up to four, with the time of all and the steps of the longest.", "run_times": ["rough r²SCAN relaxations of a search, in our DFT code, 30 runs (180 to 181 atoms): 45 to 668 s each on 8 vCPUs (AMD EPYC).", "relaxations with a learned potential, and not DFT, 2 runs (181 atoms): 7 to 8 s each on one shared H100.", "rough r²SCAN relaxations of a search, in our DFT code, 29 runs (180 to 181 atoms): 137 to 2,449 s each on 4 vCPUs (AMD EPYC, Intel Xeon).", "r²SCAN relaxation and single point, in our DFT code, 5 runs (180 to 181 atoms): 154 to 438 s each on 8 vCPUs (AMD EPYC, Intel Xeon).", "single points in HSE06, DD-PBE0, HISS, with the search for lower states, in our DFT code, 3 runs (181 atoms): 686 to 1,150 s each on 16 vCPUs (AMD EPYC, Intel Xeon).", "HSE06 relaxation and single point, in our DFT code (181 atoms): 24 s on one H100.", "r²SCAN force constants by finite differences, in our DFT code, 3 runs (181 atoms): 167 to 556 s each on 8 vCPUs (AMD EPYC, Intel Xeon).", "HSE06 relaxation and single point, in our DFT code, 2 runs (181 atoms): 427 to 1,104 s each on 16 vCPUs (AMD EPYC, Intel Xeon).", "the molecule H₂ in each method, in our DFT code (2 atoms): 43 s on one H200.", "single points in HSE06, DD-PBE0, HISS, with the search for lower states, in our DFT code (180 atoms): 37 s on one H200.", "HSE06 relaxation and single point, in our DFT code (180 atoms): 19 s on one H200.", "single points in r²SCAN, HSE06, DD-PBE0, HISS, with the search for lower states, in our DFT code (180 atoms): 122 s on one H200.", "single points in HSE06, with the search for lower states, in our DFT code (180 atoms): 35 s on one H200."]}